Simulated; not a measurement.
{"formula": "Ag2PdAlF6", "space_group": "P-1", "property": "magnetic ordering temperature, exchange couplings and magnons", "method": {"name": "r²SCAN fit to collinear orders' energies, with a classical Monte Carlo", "program": "The DFT code and UppASD 6.0.2", "known_error": "On insulators in our tests, it came within a quarter of the measured ordering temperature for 8 of 17, and was mostly too high."}, "notes": ["These values belong to the calculated collinear order, which may well not be the real one, and another order would have others.", "The couplings are from the energies of collinear orders, with the relaxed crystal held. 20 runs were made, in cells of up to 40 atoms. The k-meshes have 20 to 48 points.", "The model leaves out anisotropy, which can hold a collinear order against a small gain.", "The Curie–Weiss temperature is much rougher than an ordering temperature, and can have the wrong sign where couplings compete.", "A coupling's neighbours are the number of such pairs that an atom of its first site has, on average.", "With the same couplings, quantum spins S would have mean-field and Curie–Weiss temperatures (S + 1)/S times as large as these classical ones.", "The remaining notes are on the crystal's structure and ground state.", "r²SCAN can choose the wrong magnetic order, or give one to a crystal that really has none."], "caution": "Some of these results are doubtful; see the notes after them.", "structure": {"cell": {"a": 5.101, "b": 5.279, "c": 5.475, "alpha": 65.44, "beta": 73.57, "gamma": 88.71}, "sites": [["Ag", "2i", 0.1974, 0.8092, 0.4822], ["Pd", "1a", 0, 0, 0], ["Al", "1e", 0.5, 0.5, 0], ["F", "2i", 0.2471, 0.38, 0.8864], ["F", "2i", 0.2519, 0.4306, 0.3302], ["F", "2i", 0.4041, 0.8567, 0.8419]], "relaxed_in": "r²SCAN", "starting_structure": "a calculated one from the Alexandria database"}, "values": {"neel_temperature_K": null, "mean_field_temperature_K": null, "curie_weiss_temperature_K": 0.82, "model_keeps_the_order": false, "magnon_bandwidth_meV": null, "mean_spins_with_what_they_induce_μB": {"Pd": 1.0}, "chief_couplings": [{"pair": "Pd–Pd", "distance_Å": 5.1, "neighbours": 2, "spins": "parallel", "J_meV": 0.54}, {"pair": "Pd–Pd", "distance_Å": 5.28, "neighbours": 2, "spins": "opposed", "J_meV": -0.21}, {"pair": "Pd–Pd", "distance_Å": 5.48, "neighbours": 2, "spins": "opposed", "J_meV": -0.46}, {"pair": "Pd–Pd", "distance_Å": 5.82, "neighbours": 2, "spins": "parallel", "J_meV": -0.03}, {"pair": "Pd–Pd", "distance_Å": 6.34, "neighbours": 2, "spins": "opposed", "J_meV": 0.22}, {"pair": "Pd–Pd", "distance_Å": 6.73, "neighbours": 2, "spins": "parallel", "J_meV": -0.06}, {"pair": "Pd–Pd", "distance_Å": 7.26, "neighbours": 2, "spins": "opposed", "J_meV": 0.1}]}, "ground_state": {"method": "r²SCAN", "program": "dft", "energy_above_hull_meV_per_atom": 60, "magnetic_order": "antiferromagnetic"}, "notes_on_the_results": {"notes": ["They are fitted to E = −Σ J e·e over pairs of unit vectors, so a positive J favours parallel spins. There are 7 couplings, out to 7.3 Å, which take in those of longer bonds. The fit misses the energies by 0.01 meV per spin, where those energies span 2.3 meV per spin.", "All of one atom's couplings add up to: Pd +1.60 meV. In such a sum each counts as positive where it favours this order. In the model, parallel spins lie 0.70 meV per spin above this order, with the structure held.", "Cooled in UppASD, the model ends in a spiral or canted state, 0.03 meV per spin below this order. That gain is 3.0% of the cooled state's energy. In that state the Pd–Pd pairs at 5.48 Å that are opposed in this order have a mean cosine of −0.77, and the Pd–Pd pairs at 6.34 Å that are opposed in this order have a mean cosine of −0.30.", "In a classical Monte Carlo (UppASD) the cooled state orders at 2.6 K, against 6.3 K in mean field. Since that state isn't the collinear order that was calculated, neither of its temperatures is given as a value.", "The remaining notes are on the crystal's structure and ground state.", "Without a U, the gap in r²SCAN of a compound with moments on an open d shell can be several times too narrow."]}, "run_times": {"this_property": ["r²SCAN single point, 20 runs (spin-polarised): from 9 s (20 atoms, 45 k-points) to 23 s (40 atoms, 24 k-points) on 16 vCPUs (AMD EPYC), summing to 4.2 min.", "UppASD, classical Heisenberg Monte Carlo temperature scan with the model's ground state (2 spins and 14 couplings per cell, supercells of some thousands of spins): 37 s on 16 vCPUs (AMD EPYC).", "Together these used 77 vCPU-minutes."]}}